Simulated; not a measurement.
{"formula": "CuNi3O4", "space_group": "Cmmm", "property": "infrared spectrum", "method": {"name": "r²SCAN+U (U = 2.4 eV on Ni), from the harmonic vibrations at Γ and the Born charges, with those charges from Berry phases, and with the electronic permittivity in HSE06", "program": "dft", "known_error": "In our tests of r²SCAN on 200 measured infrared and Raman lines of 41 crystals, half of the frequencies were within 1.6% and nine in ten within 7%, soft ones worst, but no intensity was compared with a measurement; none of those tests was on a magnet."}, "notes": ["In our tests HSE06's electronic permittivity was 5% below the measured one in MnO, and 7 to 25% below PBEsol+U's in four oxides.", "By symmetry, the optical modes are 2Ag + 2B1g + B2g + B3g, seen in Raman spectra alone; 4B1u + 5B2u + 5B3u, seen in infrared spectra alone; and Au, seen in neither.", "Only a few kinds of bond are examined in naming a mode's motion, so it may also stretch others.", "The magnetic order has less symmetry than the atoms, and the modes are averaged over its domains, so any splitting that it causes is left out.", "The lines are at their harmonic, transverse frequencies. Stability away from Γ wasn't calculated. Intensities are areas, averaged over directions and for a mole of the formula as it's written. A relative one has the largest as 100, and is null where symmetry forbids the line. Brackets give the direction of the field that is absorbed. Only the main shares of the kinetic energy are given.", "The remaining notes are on the crystal's structure and ground state.", "r²SCAN binds monovalent Cu in oxides too weakly against divalent Cu and the metal, by about 0.1 eV for each Cu atom in our test against measurement. So it makes Cu₂O unstable against CuO and Cu, though the real one is stable.", "r²SCAN+U can choose the wrong magnetic order, or give one to a crystal that really has none."], "caution": "Some of these results are doubtful; see the notes after them.", "structure": {"cell": {"a": 5.825, "b": 8.785, "c": 2.901}, "sites": [["Cu", "2a", 0, 0, 0], ["Ni", "2b", 0.5, 0, 0], ["Ni", "4f", 0.25, 0.25, 0.5], ["O", "4h", 0.236, 0, 0.5], ["O", "4i", 0, 0.2718, 0]], "relaxed_in": "r²SCAN+U (U = 2.4 eV on Ni)", "starting_structure": "a calculated one from the Materials Project"}, "values": {"infrared_active_lines": 14, "strongest_line_cm-1": 418, "its_intensity_km_per_mol": 1631, "total_intensity_km_per_mol": 4456, "highest_polar_longitudinal_frequency_cm-1": 612, "lines": [{"frequency_cm-1": 158, "symmetry": "B1u (∥ c)", "relative_intensity": 0, "raman_active": false, "kinetic_energy": "Ni 44%, Cu 43%"}, {"frequency_cm-1": 158, "symmetry": "B2u (∥ b)", "relative_intensity": 4, "raman_active": false, "kinetic_energy": "Cu 63%, Ni 29%", "motion": "stretches Cu–O"}, {"frequency_cm-1": 160, "symmetry": "B3u (∥ a)", "relative_intensity": 0, "raman_active": false, "kinetic_energy": "Ni 77%"}, {"frequency_cm-1": 171, "symmetry": "B3u (∥ a)", "relative_intensity": 0, "raman_active": false, "kinetic_energy": "Ni 73%, Cu 23%"}, {"frequency_cm-1": 195, "symmetry": "B1u (∥ c)", "relative_intensity": 0, "raman_active": false, "kinetic_energy": "Ni 78%, Cu 22%"}, {"frequency_cm-1": 214, "symmetry": "Au", "relative_intensity": null, "raman_active": false, "kinetic_energy": "Ni 100%"}, {"frequency_cm-1": 224, "symmetry": "B2u (∥ b)", "relative_intensity": 17, "raman_active": false, "kinetic_energy": "Ni 75%, O 16%"}, {"frequency_cm-1": 256, "symmetry": "B1g", "relative_intensity": null, "raman_active": true, "kinetic_energy": "O 100%", "motion": "stretches Ni–O"}, {"frequency_cm-1": 307, "symmetry": "B3u (∥ a)", "relative_intensity": 2, "raman_active": false, "kinetic_energy": "Ni 72%, Cu 25%"}, {"frequency_cm-1": 311, "symmetry": "B2u (∥ b)", "relative_intensity": 33, "raman_active": false, "kinetic_energy": "O 52%, Ni 43%", "motion": "stretches Ni–O"}, {"frequency_cm-1": 318, "symmetry": "B2g", "relative_intensity": null, "raman_active": true, "kinetic_energy": "O 100%", "motion": "stretches Cu–O and Ni–O"}, {"frequency_cm-1": 344, "symmetry": "B2u (∥ b)", "relative_intensity": 5, "raman_active": false, "kinetic_energy": "Ni 81%, O 18%"}, {"frequency_cm-1": 354, "symmetry": "Ag", "relative_intensity": null, "raman_active": true, "kinetic_energy": "O 100%"}, {"frequency_cm-1": 355, "symmetry": "B3g", "relative_intensity": null, "raman_active": true, "kinetic_energy": "O 100%", "motion": "stretches Ni–O"}, {"frequency_cm-1": 418, "symmetry": "B1u (∥ c)", "relative_intensity": 100, "raman_active": false, "kinetic_energy": "O 78%, Ni 16%", "motion": "stretches Ni–O"}, {"frequency_cm-1": 427, "symmetry": "B3u (∥ a)", "relative_intensity": 91, "raman_active": false, "kinetic_energy": "O 78%, Ni 15%", "motion": "stretches Ni–O"}, {"frequency_cm-1": 455, "symmetry": "B1u (∥ c)", "relative_intensity": 3, "raman_active": false, "kinetic_energy": "O 87%", "motion": "stretches Ni–O and Cu–O"}, {"frequency_cm-1": 467, "symmetry": "B3u (∥ a)", "relative_intensity": 0, "raman_active": false, "kinetic_energy": "O 86%", "motion": "stretches Ni–O"}, {"frequency_cm-1": 473, "symmetry": "B2u (∥ b)", "relative_intensity": 18, "raman_active": false, "kinetic_energy": "O 85%, Ni 15%", "motion": "stretches Ni–O"}, {"frequency_cm-1": 531, "symmetry": "Ag", "relative_intensity": null, "raman_active": true, "kinetic_energy": "O 100%"}, {"frequency_cm-1": 541, "symmetry": "B1g", "relative_intensity": null, "raman_active": true, "kinetic_energy": "O 100%", "motion": "stretches Ni–O"}]}, "ground_state": {"method": "r²SCAN+U", "program": "dft", "energy_above_hull_meV_per_atom": 48, "magnetic_order": "antiferromagnetic", "kind_of_order_is_decided_in_this_method": false}, "notes_on_the_results": {"notes": ["The second strongest line, at 427 cm⁻¹, is 91% as strong as the strongest, so a small error could make them change places.", "The Born charges, as means over directions and each element's atoms, are 2.16 for Cu, 2.19 for Ni and −2.19 for O. A line's dipole needn't follow from the mean Born charges, since their principal values run from 1.56 to 2.84 for Cu.", "The remaining notes are on the crystal's structure and ground state.", "The magnetic order is undecided, since the lowest states are too close to rank with confidence.", "The gap depends on the order: in r²SCAN+U and on the same k-points, another state, with a net moment of 1.0 μB per formula unit, has a gap that is 0.07 eV narrower.", "The crystal has moments on Cu, which has no U, and in our tests on such compounds the gap in r²SCAN+U was typically a third of HSE06's."]}, "run_times": {"this_property": ["r²SCAN+U finite-difference Γ-point phonons with their ground state (16 atoms, 144 k-points, spin-polarised): 4.2 min on 16 vCPUs (AMD EPYC).", "r²SCAN+U single point with Berry-phase polarisation, 15 runs (16 atoms, 7×7×7 k-mesh, spin-polarised): 18 to 80 s each on 16 vCPUs (AMD EPYC), summing to 15 min.", "HSE06 single point (16 atoms, 60 k-points, spin-polarised): 35 s on 16 vCPUs (AMD EPYC).", "HSE06 DFPT permittivity and Born charges with their ground state (16 atoms, 60 k-points, further k-points of its own for the field's response, spin-polarised): 3.8 min on 32 vCPUs (AMD EPYC).", "Together these used 7.3 vCPU-hours."]}}